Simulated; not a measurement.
{"formula": "ScAu5Zn4", "space_group": "P4/mmm", "property": "Bader charges", "method": {"name": "r²SCAN, with Bader's analysis of the density", "program": "our DFT code", "known_error": "In our tests on over 100 crystals, our DFT code's and VASP's mean charges of an element differed by 0.01 e in the median, and by about 0.3 e at most, in perchlorates, where our DFT code's match a calculation with all the electrons."}, "notes": ["Sites are numbered by element in the order of the structure's list, and are given only where an element's atoms differ by 0.05 e or more.", "A Bader charge is not an oxidation state: in a salt it's usually smaller, and in an alloy it also counts how the atoms share the space.", "Our own script averages the atoms' charges, and gives any maximum of the density on a bond between two like atoms of a non-metal or metalloid to those atoms.", "Electrons between the atoms, as in an electride, count as an atom's unless the density has a maximum there.", "The values leave out spin–orbit coupling."], "values": {"mean_charges_e": {"Sc": 1.66, "Au": -0.81, "Zn": 0.6}, "charges_of_unlike_sites_e": {"Au1": -0.63, "Au2": -1.08, "Au3": -0.63, "Zn1": 0.58, "Zn2": 0.63}, "mean_basin_volumes_Å3": {"Sc": 10.6, "Au": 21.3, "Zn": 11.5}}, "structure": {"cell": {"a": 3.196, "c": 15.986}, "sites": [["Sc", "1a", 0, 0, 0], ["Au", "1d", 0.5, 0.5, 0.5], ["Au", "2h", 0.5, 0.5, 0.1137], ["Au", "2h", 0.5, 0.5, 0.3076], ["Zn", "2g", 0, 0, 0.2112], ["Zn", "2g", 0, 0, 0.4044]], "relaxed_in": "r²SCAN", "starting_structure": "a calculated one from the Alexandria database"}, "ground_state": {"method": "r²SCAN", "program": "our DFT code", "energy_above_hull_meV_per_atom": 46, "magnetic_order": "none"}, "run_times": {"this_property": ["Our DFT code, r²SCAN single point with Bader charges (10 atoms, 512 k-points): 30 s on 4 vCPUs (AMD EPYC)."]}}